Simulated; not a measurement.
{"formula": "ScRhGe", "space_group": "Pnma", "property": "relaxed structure and formation energy", "method": {"name": "r²SCAN", "program": "dft", "known_error": "On alloys and other crystals with few anions or none in our tests, it missed measured formation enthalpies by 0.05 eV per atom and volumes by 1.5% on average. Its competing phases and elements may have used one too. Put on one zero, their energies agreed within 0.13 meV per atom in nine of ten, but about one magnetic run in fifty ended in another state."}, "notes": ["A learned potential took the relaxation's first steps, and DFT finished it. No distortion of lower symmetry was looked for, except any that an order of spins or orbitals brings, so the crystal may be unstable against one.", "The hull is built from a list of measured and predicted phases of these elements, in the same method. Most of those were relaxed by a learned potential and then loosely by DFT, which in a few left the potential's cell as it was.", "In our tests the cohesive energies of 22 transition metals missed by 0.4 eV per atom on average, and a compound carries its elements' errors in proportion.", "The states at the Fermi level are averaged over about 0.1 eV.", "The formation energy is relative to hcp Sc (ferromagnetic in r²SCAN, unlike the real metal; the moments lower it by about 40 meV per atom), fcc Rh and diamond Ge."], "values": {"formation_energy_eV_per_atom": -1.053, "energy_above_hull_meV_per_atom": 0, "cohesive_energy_eV_per_atom": 5.5, "band_gap_eV": 0.0, "states_at_fermi_level_per_eV_per_atom": 0.34, "unenhanced_sommerfeld_coefficient_mJ_per_K2_per_mol_of_atoms": 0.8, "density_g_per_cm3": 7.34, "volume_Å3_per_atom": 16.64, "magnetic_order": "none", "dimensions_of_bonding": 3, "is_polar": false, "nearest_neighbours_Å": {"Rh–Ge": 2.48, "Sc–Ge": 2.85}, "neighbours": {"Sc": "5 Ge (2 at 2.85 and 3 at 2.87 Å), 6 Rh at 2.87 to 3.16 Å and 4 Sc (2 at 3.37 and 2 at 3.55 Å) [1 more Ge at 3.44 Å]", "Rh": "4 Ge (2 at 2.48, 1 at 2.50 and 1 at 2.53 Å), 6 Sc at 2.87 to 3.16 Å and 2 Rh at 3.04 Å", "Ge": "4 Rh (2 at 2.48, 1 at 2.50 and 1 at 2.53 Å) and 5 Sc (2 at 2.85 and 3 at 2.87 Å)"}, "shortest_distances_of_other_pairs_Å": {"Ge–Ge": 3.85}, "lowest_mixture_of_other_formulas": [{"formula": "Sc3Rh2Ge3", "space_group": "Cmcm", "share_of_atoms": 0.533, "formation_energy_eV_per_atom": -0.985, "structure_is_by_analogy": true}, {"formula": "Sc4Rh7Ge6", "space_group": "Im-3m", "share_of_atoms": 0.378, "formation_energy_eV_per_atom": -0.982, "structure_is_from": "the Materials Project"}, {"formula": "ScRh", "space_group": "Pm-3m", "share_of_atoms": 0.089, "formation_energy_eV_per_atom": -1.075, "structure_is_from": "the Materials Project"}], "energy_above_that_mixture_meV_per_atom": -61}, "structure": {"cell": {"a": 6.548, "b": 4.128, "c": 7.387}, "sites": [["Sc", "4c", 0.0113, 0.25, 0.1956], ["Rh", "4c", 0.1557, 0.25, 0.5625], ["Ge", "4c", 0.2783, 0.25, 0.8867]], "relaxed_in": "r²SCAN", "before_relaxation": {"source": "a calculated one from the Materials Project", "space_group": "Pnma", "cell": {"a": 6.548, "b": 4.13, "c": 7.403}, "sites": [["Sc", "4c", 0.0123, 0.25, 0.1951], ["Rh", "4c", 0.1561, 0.25, 0.5618], ["Ge", "4c", 0.2787, 0.25, 0.8856]]}}, "notes_on_the_results": {"notes": ["Another structure of this formula, one from the Materials Project in space group P-62m, lies 3 meV per atom below the crystal, which counts as a tie, and its volume is about 2% smaller.", "The relaxed crystal is itself among the listed phases, one from the Materials Project, and the Materials Project or the COD lists a sample in its space group.", "No lower state came from starting with parallel spins."]}, "run_times": {"relaxation_and_ground_state": ["r²SCAN single point, 4 runs (12 atoms): from 11 s (54 k-points, spin-polarised) to 21 s (168 k-points, spin-polarised, light settings) on 4 vCPUs (AMD EPYC), summing to 62 s.", "r²SCAN single point (12 atoms, 450 k-points): 10 s on 16 vCPUs (AMD EPYC).", "r²SCAN relaxation (12 atoms, 200 k-points, 5 steps): 41 s on 16 vCPUs (Intel Xeon).", "r²SCAN single point with band energies (12 atoms, 224 k-points, bands at 209 k-points): 11 s on 16 vCPUs (AMD EPYC).", "Together these used 21 vCPU-minutes."]}}